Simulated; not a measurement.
{"title": "Selective deposition: MoCl₅ [molybdenum pentachloride] on a layer of the inhibitor SiPh(OMe)₃ [trimethoxy(phenyl)silane] on bare TiN(100)", "layer": {"each_molecule_binds_by": "SiPh(OMe)₃ → SiC₈H₁₁O₂* + CH₃O*", "molecules_in_the_full_cell": 2, "molecules_per_nm2": 1.1, "note": "The layer is taken as given here, whether or not it would form and last at a process's temperature."}, "notation": "A star marks what is bound to the surface, and an inhibitor's group is written as its formula in square brackets.", "series": [{"series": "Selective deposition: MoCl₅ [molybdenum pentachloride] on a layer of SiPh(OMe)₃ [trimethoxy(phenyl)silane] on each surface", "what_changes": "the surface"}, {"series": "Selective deposition: each precursor on a layer of SiPh(OMe)₃ [trimethoxy(phenyl)silane] on bare TiN(100)", "what_changes": "the precursor"}, {"series": "Selective deposition: MoCl₅ [molybdenum pentachloride] on a layer of each inhibitor on bare TiN(100)", "what_changes": "the inhibitor"}], "method": {"slab": "The slab was cut from the bulk crystal, with 4 atomic layers. The lowest 2 are held at the bulk's places. Its pattern was then repeated in a wider cell. Learned potentials proposed the layer's packing. For this record DFT relaxed all but the 80 held atoms of the slab's 214 (Ti₈₀Si₂C₁₈H₂₈N₈₀O₆), in a periodic cell of 13.36 by 13.36 Å at 90° (1.78 nm²) that is 25 Å high. Those atoms and that height are the full layer's.", "dft": "Plane-wave PAW DFT, with a cutoff of 540 eV (around which the plane waves fade out), a 2×2 mesh of k-points shifted from Γ by 0.5 and 0.5 of a step, Gaussian smearing of 0.2 eV and a dipole correction. Each gas is one molecule in a box, at the same cutoff. Structures were converged on r²SCAN+rVV10's own forces, to 0.05 eV/Å, or at worst 0.1, unless a doubt says otherwise, by our optimiser, in which a learned potential only chooses the next point. Each energy is then a single point with a search for lower electronic states, magnetic ones included. The values in optB88-vdW and rev-vdW-DF2 are such single points on r²SCAN+rVV10's structures, and not those methods' own minima or saddles.", "search": "The structures were proposed by the potential PET-MAD (PET-MAD-S 1.6, learned from r²SCAN without spin), with D3(BJ) added. For binding, the whole precursor was dropped on the layer from up to 28 starts, and the lowest were briefly annealed with the layer. A reaction's own start counts as bound too, unless the potential's way in to it has a hump that would hinder it. A lower start behind such a hump is noted, or listed as a reaction if it binds by over 1.8 eV. Each search's energies count from the lowest, in DFT, of a few forms of the layer alone, among them any lower one that it had itself made. These reactions were searched, unless a note says otherwise: the sort that is fastest on the clean face and up to two others, at the roomiest places that the layer leaves, and the likeliest of a few sorts of attack on the inhibitor. For each, the precursor was lowered into the layer from up to 28 starts, held with its bonds half made, and annealed. The lowest structures were climbed to saddles, or scanned along those bonds. Where the top was low, the precursor was also drawn back out by stages, to look for a higher point on its way in. DFT then converged the best path's top and its products, but didn't follow the path between them. A saddle has a negative curvature in DFT along the reacting bonds, and may have soft unstable motions besides. Where none was reached, the top is a structure that springs held, without the springs' energy, which can lie above or below the true saddle. Where the way in has a top too, the values are for the one whose free energy at 500 K is estimated to be higher, and each rate takes whichever is higher by its own method and temperature. A second learned potential also annealed some of the best structures, and its structure is used where DFT found that clearly lower. A lower pose or path, or another reaction altogether, may exist.", "states": "All of these are r²SCAN+rVV10's, unless a key names another method. An atom's number is its place in the cell, and a bonded neighbour is any atom within about 1.3 times the sum of the covalent radii, which at a saddle can be a mere contact. Energies count from the surface before the step, with any arriving gas far away. Atoms' moments are Hirshfeld's. The dipole is the whole cell's, and is positive where its positive end is on top. The room above a site is the mean distance to the inhibitors' nearest heavy atom from points 1.5, 3 and 4.5 Å above it, each counted up to 6 Å. Positions are those of the precursor and the atoms that hold it, with the vacuum along +z.", "rates": "Rates are by transition-state theory, from each named method's energies on r²SCAN+rVV10's structures, with a value for each temperature. The spread is the range of the methods' logarithms. rev-vdW-DF2 and optB88-vdW are close kin, so their agreement shows little. Gases are ideal, with their translation, rigid rotation, symmetry number and spin. Vibrations from the clean face are r²SCAN+rVV10's harmonic ones for the same sort of state without the inhibitor, so they leave out any entropy that crowding takes. Estimated vibrations come from a rule of ours, which turns a gas's rigid motions into soft vibrations and is fitted to calculated ones, so their prefactors are only typical ones. On 919 calculated states, most of them outside that fit, it misses the free energy's thermal part by 12% on average (about 13-fold in a rate at 280 °C), and by far more with bulky ligands, so it's shifted to match a like calculated state where there is one. Every site is taken to cover 0.2 nm², to match the calculated one, to ignore its neighbours and to trap each molecule that strikes it while it's empty. Desorption follows from that by detailed balance. “At once” marks a constant over kT/h, about 10¹³ s⁻¹, where this theory fails and no spread is given. A reaction's rate is how fast an unreacted site is converted for good, if that were its only reaction. A product can fall back until its by-product leaves, or until a further step uses it up, which is assumed to take a second. Only the time that a site spends unreacted is counted, so a rate can exceed that step's. The rate includes the wait for a molecule, so it can't exceed the collisions, and methods that all reach that limit may still differ on the barrier. Tunnelling, other conformers and a weakly bound molecule's free gliding are left out, so the spread isn't the whole error. These are single steps on an ideal face, and not rates of growth."}, "known_errors": ["This method's transition states missed our check against measurements: r²SCAN+rVV10 put 18 of 19, mostly of small molecules on silicon and metals, lower against the gas than experiments do, and was off by 0.38 eV on average (76% of their mean size, or 3.7 decades in a rate at 250 °C), and rev-vdW-DF2 by 0.30 eV (59%). A second check judged r²SCAN+rVV10's mean errors by pass marks that we fixed beforehand. Its measurements are mostly of small molecules, and its desorptions mostly of weakly bound ones, near 200 K. The 55 free-energy barriers to desorption from metals were 22% off, mostly too high, which passes, but is no better than guessing one value for all (rev-vdW-DF2 was 30% off, mostly too low, and misses). Without Au and Ag r²SCAN+rVV10's error is 32%, which would miss. The 31 on bare oxides and graphite were 18% off, which passes (rev-vdW-DF2 was 29% off, and misses). The 20 prefactors of desorption were 1.5 decades off, mostly too high, which only just passes, but is no better than guessing one value for all. The 16 free-energy barriers to a first reaction on metals were 26% off, mostly too low, which misses (rev-vdW-DF2 was 26% off, mostly too low, and misses). The 14 free-energy barriers to a layer's decomposition on metals were 51% off, mostly too high, which misses, and is no better than guessing one value for all (rev-vdW-DF2 was 50% off, and misses). The worst was four times too high, in a perfect layer that left its fragments no free site, and 3 more layers gave no value. The 10 chances that a precursor reacts at a collision were 4.2 decades off, too high in 8, which misses, and is no better than guessing one value for all (rev-vdW-DF2 was 4.0 decades off, too high in 8, and misses). About half of those references are our estimates from the dose that saturates a face, whereas the calculation is for its best site. The 12 chances that H₂ or CH₄ reacts at a collision with a metal were 1.6 decades off, too high in 12, which passes (rev-vdW-DF2 was 1.0 decades off, too high in 10, and passes). The 43 full layers' densities were 27% off, which misses. On metals the outcome was right for 42 of 43 molecules that react on heating, and 18 of 27 that leave whole, which misses. Another 5 of its slowest cases hadn't ended. No rate was checked for a precursor of Mo, Ru or Hf, on a native oxide, or for any precursor on a layer.", "The layer is one packing in a small periodic cell, on an ideal slab, and a missing molecule repeats in every cell. A real layer has a range of gaps, and boundaries and dirt, and can spread aside to make room. A co-reactant can also change it, as by hydrolysing a silane's remaining ligands. So these numbers don't say whether a real film grows. No barrier in a layer has been checked against a measurement.", "Forty cases on layers were searched again, from another seed and with twice the effort. In r²SCAN+rVV10, 76 bound states moved by 0.06 eV on average (5% of the binding), and three were lower by 0.2 to 0.9 eV. 126 reactions' tops moved by 0.15 eV (13% of their mean distance from the gas's level): 12 were lower by 0.2 to 1.3 eV, and 14 higher by 0.2 to 1.0. So the fastest rate at 250 °C moved over a hundredfold on 17 of 75 faces. Both searches share their potentials and their rules for sites, and can miss the same path.", "Outside the rates, energies are electronic ones, extrapolated to no smearing, with no zero-point, thermal or entropy terms and no spin–orbit coupling. They hold for this slab and coverage, and the slab's size wasn't varied for this case.", "These are calculated steps on ideal slabs, and no forecast of whether or where a film grows, even where the methods agree. A rule that we built on such steps called 22 of 50 published cases of selective deposition rightly (44%), where always saying “no selectivity” gets 25."], "on_the_full_layer": {"the_layer_alone": {"room_above_the_roomiest_site_Å": 3.6, "work_function_eV": 2.24, "dipole_e_Å": 0.28}, "binding": {"doubts": ["Some of these results are doubtful; see the notes after them."], "value": {"quantity": "adsorption energy of the whole precursor, which is negative where it binds", "eV": {"r²SCAN+rVV10": -7.1, "optB88-vdW": -6.45, "rev-vdW-DF2": -6.14}, "agreement": "The slab's 3 methods with dispersion agree on the sign, and span 0.96 eV, or 14% of r²SCAN+rVV10's value."}, "held_by": "bonding of its Cl to the face's Ti and bonding of its Mo to the face's N", "shortest_distances_Å": {"its Cl to the face's Ti": 2.43}, "height_of_its_Mo_above_the_undisturbed_layer's_highest_heavy_atom_Å": -1.8, "bader_charge_of_the_bound_molecule_e": -1.63, "notes": ["optB88-vdW's values are less sure, since the program warned of the bound precursor (density in vacuum).", "rev-vdW-DF2's values are less sure, since the program warned of the bound precursor (density in vacuum)."], "notes_on_the_results": {"doubts": ["The program warned of the electronic state or energy of the bound precursor (density in vacuum)."]}}, "reactions": [{"sort": "scission of its Mo–Cl bond", "equation": "MoCl₅ → MoCl₄* + Cl*", "outcome": "DFT converged a saddle, which in the learned potential leads from the whole precursor to the products. On the way in between the inhibitors, the potential found no hump that lay above both its own top of the reaction and a level 1.1 eV under the gas.", "doubts": ["Some of these results are doubtful; see the notes after them."], "values": [{"quantity": "energy of the saddle, from the layer and the gas apart", "eV": {"r²SCAN+rVV10": -6.08, "optB88-vdW": -5.55, "rev-vdW-DF2": -5.2}, "agreement": "The slab's 3 methods with dispersion agree on the sign, and span 0.88 eV, or 14% of r²SCAN+rVV10's value."}, {"quantity": "barrier, from the bound precursor to the saddle", "eV": {"r²SCAN+rVV10": 1.02, "optB88-vdW": 0.89, "rev-vdW-DF2": 0.94}, "agreement": "The slab's 3 methods with dispersion span 0.13 eV, or 13% of r²SCAN+rVV10's value."}, {"quantity": "that top less the same reaction's on the clean face, each from its own reactants apart, in its own cell and at its own best site, which needn't be the same one", "eV": {"r²SCAN+rVV10": -0.45, "optB88-vdW": -0.49, "rev-vdW-DF2": -0.37}, "agreement": "The slab's 3 methods with dispersion agree on the sign, and span 0.12 eV, or 27% of r²SCAN+rVV10's value."}, {"quantity": "reaction energy with all the products on the surface, from the layer and the gas apart", "eV": {"r²SCAN+rVV10": -6.64, "optB88-vdW": -6.09, "rev-vdW-DF2": -5.79}, "agreement": "The slab's 3 methods with dispersion agree on the sign, and span 0.85 eV, or 13% of r²SCAN+rVV10's value."}], "notes": ["optB88-vdW's values are less sure, since the program warned of the reaction's top and the products on the surface (density in vacuum).", "rev-vdW-DF2's values are less sure, since the program warned of the reaction's top and the products on the surface (density in vacuum)."], "states": [{"state": "the reaction's top", "energy_eV": -6.08, "lengths_Å": {"Mo215–Cl216": 3.68, "Mo215–Ti128": 2.84, "Cl216–Ti128": 3.2}, "height_of_its_Mo_above_the_undisturbed_layer's_highest_heavy_atom_Å": -1.9, "bonded_neighbours_Å": {"Ti128": "N146 2.07, N108 2.09, N147 2.10, N158 2.16, N159 2.19", "Mo215": "N158 2.21, Cl217 2.36, Cl219 2.41, Cl218 2.44, Cl220 2.45", "Cl216": "Ti134 2.41"}, "bader_charges_e": {"Ti128": 1.77, "Mo215": 1.32, "Cl216": -0.69}, "moments_muB": {"cell": 0.93, "Ti128": -0.22, "Mo215": 1.32, "Cl216": -0.01}, "work_function_eV": 3.32, "dipole_e_Å": -0.81}, {"state": "the products on the surface", "energy_eV": -6.64, "lengths_Å": {"Mo215–Cl216": 5.08, "Mo215–Ti128": 2.88, "Cl216–Ti128": 4.14}, "height_of_its_Mo_above_the_undisturbed_layer's_highest_heavy_atom_Å": -2.1, "bonded_neighbours_Å": {"Ti128": "N146 2.08, N147 2.10, N108 2.14, N158 2.18, N159 2.19, Cl217 2.49", "Mo215": "N158 2.04, Cl217 2.37, Cl219 2.41, Cl218 2.42, Cl220 2.44", "Cl216": "Ti134 2.38"}, "bader_charges_e": {"Ti128": 1.84, "Mo215": 1.36, "Cl216": -0.7}, "moments_muB": {"cell": 1.32, "Ti128": -0.06, "Mo215": 1.24, "Cl216": 0.0}, "work_function_eV": 2.94, "dipole_e_Å": -0.43}], "positions_Å": {"the reaction's top": "N108 -0.01 6.68 10.27; Ti123 -1.26 9.36 12.37; Ti128 0.02 6.60 12.36; Ti134 1.33 4.00 12.39; Ti137 -4.04 8.08 12.34; Ti140 -2.71 5.32 12.40; N146 -0.69 4.66 12.25; N147 2.04 6.04 12.27; N158 -2.00 7.34 12.37; N159 0.69 8.69 12.34; Mo215 -1.71 7.14 14.55; Cl216 0.97 4.62 14.69; Cl217 -0.87 6.88 16.74; Cl218 -3.98 7.99 14.80; Cl219 -2.60 4.91 14.80; Cl220 -1.02 9.48 14.82"}, "notes_on_the_results": {"doubts": ["The program warned of the electronic state or energy of the reaction's top (density in vacuum).", "The program warned of the electronic state or energy of the products on the surface (density in vacuum)."]}}], "not_searched": ["No further reaction was searched, since in the learned potential the precursor reacts freely with the face itself."], "note_on_the_rates": "The bound precursor hardly leaves at these temperatures, so its metal is taken up however slowly it then reacts.", "rates": {"celsius": [250, 400, 550], "gas_pressure_Pa": 10, "log10_collisions_with_a_site_per_second": [4.1, 4.1, 4.0], "the_whole_molecule": {"vibrations": "estimated", "entropy_of_adsorption_J_per_mol_K_at_400_C_and_1_bar": -218, "desorption": {"log10_prefactor_per_second_at_400_C": 19.3, "arrhenius_activation_energy_eV_at_400_C": {"r²SCAN+rVV10": 7.02, "rev-vdW-DF2": 6.05, "optB88-vdW": 6.36}, "log10_rate_constant_per_second": {"r²SCAN+rVV10": [-48.3, -33.3, -23.7], "rev-vdW-DF2": [-39.0, -26.0, -17.8], "optB88-vdW": [-42.0, -28.3, -19.7], "spread": [9.3, 7.3, 5.9]}}, "log10_share_of_sites_taken_if_it_did_not_react": {"r²SCAN+rVV10": [0.0, 0.0, 0.0], "rev-vdW-DF2": [0.0, 0.0, 0.0], "optB88-vdW": [0.0, 0.0, 0.0], "spread": [0.0, 0.0, 0.0]}}, "reactions": [{"equation": "MoCl₅ → MoCl₄* + Cl*", "note": "By r²SCAN+rVV10 at 250 °C its product mostly falls back, so its rate rests on the assumed further step, and would be higher if that is quicker.", "vibrations": "from the clean face and estimated", "over_its_transition_state_from_the_bound_molecule": {"log10_prefactor_per_second_at_400_C": 13.2, "arrhenius_activation_energy_eV_at_400_C": {"r²SCAN+rVV10": 1.08, "rev-vdW-DF2": 0.99, "optB88-vdW": 0.95}, "log10_rate_constant_per_second": {"r²SCAN+rVV10": [2.8, 5.1, 6.6], "rev-vdW-DF2": [3.6, 5.8, 7.1], "optB88-vdW": [4.1, 6.1, 7.4], "spread": [1.3, 1.0, 0.8]}}, "log10_reverse_rate_constant_per_second": {"r²SCAN+rVV10": [7.4, 8.5, 9.3], "rev-vdW-DF2": [7.0, 8.3, 9.1], "optB88-vdW": [7.5, 8.6, 9.4], "spread": [0.5, 0.3, 0.3]}, "log10_rate_of_first_reaching_its_product_per_site_per_second": {"r²SCAN+rVV10": [2.8, 4.1, 4.0], "rev-vdW-DF2": [3.5, 4.1, 4.0], "optB88-vdW": [3.8, 4.1, 4.0], "spread": [1.0, 0.0, 0.0]}, "log10_rate_per_site_per_second": {"r²SCAN+rVV10": [-4.5, -3.4, -2.7], "rev-vdW-DF2": [-3.4, -2.5, -2.0], "optB88-vdW": [-3.4, -2.6, -2.0], "spread": [1.1, 0.9, 0.7]}}]}}, "on_the_layer_with_one_molecule_missing": {"the_layer_alone": {"room_above_the_roomiest_site_Å": 6.0, "work_function_eV": 2.41, "dipole_e_Å": 0.13}, "binding": {"value": {"quantity": "adsorption energy of the whole precursor, which is negative where it binds", "eV": {"r²SCAN+rVV10": -7.14, "optB88-vdW": -6.48, "rev-vdW-DF2": -6.22}, "agreement": "The slab's 3 methods with dispersion agree on the sign, and span 0.92 eV, or 13% of r²SCAN+rVV10's value."}, "held_by": "bonding of its Cl to the face's Ti and bonding of its Mo to the face's N", "shortest_distances_Å": {"its Cl to the face's Ti": 2.45}, "height_of_its_Mo_above_the_undisturbed_layer's_highest_heavy_atom_Å": -0.9, "bader_charge_of_the_bound_molecule_e": -1.62}, "reactions": [{"sort": "scission of its Mo–Cl bond", "equation": "MoCl₅ → MoCl₄* + Cl*", "outcome": "DFT converged a saddle, which in the learned potential leads from the whole precursor to the products. On the way in between the inhibitors, the potential found no hump that lay above both its own top of the reaction and a level 1.1 eV under the gas.", "values": [{"quantity": "energy of the saddle, from the layer and the gas apart", "eV": {"r²SCAN+rVV10": -6.28, "optB88-vdW": -5.74, "rev-vdW-DF2": -5.44}, "agreement": "The slab's 3 methods with dispersion agree on the sign, and span 0.84 eV, or 13% of r²SCAN+rVV10's value."}, {"quantity": "barrier, from the bound precursor to the saddle", "eV": {"r²SCAN+rVV10": 0.87, "optB88-vdW": 0.74, "rev-vdW-DF2": 0.78}, "agreement": "The slab's 3 methods with dispersion span 0.13 eV, or 15% of r²SCAN+rVV10's value."}, {"quantity": "that top less the same reaction's on the clean face, each from its own reactants apart, in its own cell and at its own best site, which needn't be the same one", "eV": {"r²SCAN+rVV10": -0.65, "optB88-vdW": -0.68, "rev-vdW-DF2": -0.61}, "agreement": "The slab's 3 methods with dispersion agree on the sign, and span 0.07 eV, or 11% of r²SCAN+rVV10's value."}, {"quantity": "reaction energy with all the products on the surface, from the layer and the gas apart", "eV": {"r²SCAN+rVV10": -7.28, "optB88-vdW": -6.75, "rev-vdW-DF2": -6.46}, "agreement": "The slab's 3 methods with dispersion agree on the sign, and span 0.82 eV, or 11% of r²SCAN+rVV10's value."}], "states": [{"state": "the reaction's top", "energy_eV": -6.28, "lengths_Å": {"Mo188–Cl192": 3.42, "Cl192–Ti135": 2.52}, "height_of_its_Mo_above_the_undisturbed_layer's_highest_heavy_atom_Å": -1.0, "bonded_neighbours_Å": {"Ti135": "N152 2.10, N115 2.11, N141 2.12, N147 2.13, N153 2.14, Cl192 2.52", "Mo188": "N160 2.22, Cl189 2.34, Cl193 2.42, Cl190 2.45, Cl191 2.47", "Cl192": "Ti135 2.52, Ti129 2.91"}, "bader_charges_e": {"Ti135": 1.93, "Mo188": 1.35, "Cl192": -0.7}, "moments_muB": {"cell": 0.87, "Ti135": -0.01, "Mo188": 1.31, "Cl192": -0.01}, "work_function_eV": 3.79, "dipole_e_Å": -1.26}, {"state": "the products on the surface", "energy_eV": -7.28, "lengths_Å": {"Mo188–Cl192": 5.19, "Cl192–Ti135": 2.37}, "height_of_its_Mo_above_the_undisturbed_layer's_highest_heavy_atom_Å": -1.2, "bonded_neighbours_Å": {"Ti135": "N152 2.11, N141 2.11, N147 2.13, N153 2.13, N115 2.18, Cl192 2.37", "Mo188": "N160 2.04, Cl189 2.40, Cl191 2.42, Cl190 2.43, Cl193 2.45", "Cl192": "Ti135 2.37"}, "bader_charges_e": {"Ti135": 1.97, "Mo188": 1.34, "Cl192": -0.69}, "moments_muB": {"cell": 1.08, "Ti135": 0.0, "Mo188": 1.19, "Cl192": 0.0}, "work_function_eV": 3.4, "dipole_e_Å": -0.88}], "positions_Å": {"the reaction's top": "N115 4.01 5.35 10.27; Ti124 1.29 10.65 12.38; Ti125 4.00 12.08 12.36; Ti129 2.70 7.95 12.44; Ti130 5.36 9.34 12.43; Ti135 3.98 5.35 12.37; N141 6.00 4.70 12.35; N147 1.96 5.99 12.25; N152 3.34 3.35 12.39; N153 4.72 7.35 12.25; N160 3.34 10.01 12.39; Mo188 3.40 9.67 14.59; Cl189 3.18 9.10 16.84; Cl190 4.03 12.03 14.83; Cl191 1.06 10.46 14.82; Cl192 3.49 6.26 14.68; Cl193 5.73 9.10 14.81"}}], "not_searched": ["No further reaction was searched, since in the learned potential the precursor reacts freely with the face itself."], "note_on_the_rates": "The bound precursor hardly leaves at these temperatures, so its metal is taken up however slowly it then reacts.", "rates": {"celsius": [250, 400, 550], "gas_pressure_Pa": 10, "log10_collisions_with_a_site_per_second": [4.1, 4.1, 4.0], "the_whole_molecule": {"vibrations": "estimated", "entropy_of_adsorption_J_per_mol_K_at_400_C_and_1_bar": -218, "desorption": {"log10_prefactor_per_second_at_400_C": 19.3, "arrhenius_activation_energy_eV_at_400_C": {"r²SCAN+rVV10": 7.05, "rev-vdW-DF2": 6.13, "optB88-vdW": 6.4}, "log10_rate_constant_per_second": {"r²SCAN+rVV10": [-48.7, -33.5, -23.9], "rev-vdW-DF2": [-39.8, -26.6, -18.3], "optB88-vdW": [-42.4, -28.6, -19.9], "spread": [8.9, 6.9, 5.6]}}, "log10_share_of_sites_taken_if_it_did_not_react": {"r²SCAN+rVV10": [0.0, 0.0, 0.0], "rev-vdW-DF2": [0.0, 0.0, 0.0], "optB88-vdW": [0.0, 0.0, 0.0], "spread": [0.0, 0.0, 0.0]}}, "reactions": [{"equation": "MoCl₅ → MoCl₄* + Cl*", "note": "By r²SCAN+rVV10 at 250 °C its product mostly falls back, so its rate rests on the assumed further step, and would be higher if that is quicker.", "vibrations": "from the clean face and estimated", "over_its_transition_state_from_the_bound_molecule": {"log10_prefactor_per_second_at_400_C": 13.2, "arrhenius_activation_energy_eV_at_400_C": {"r²SCAN+rVV10": 0.92, "rev-vdW-DF2": 0.84, "optB88-vdW": 0.8}, "log10_rate_constant_per_second": {"r²SCAN+rVV10": [4.3, 6.3, 7.6], "rev-vdW-DF2": [5.1, 6.9, 8.1], "optB88-vdW": [5.5, 7.2, 8.3], "spread": [1.2, 0.9, 0.7]}}, "log10_reverse_rate_constant_per_second": {"r²SCAN+rVV10": [3.0, 5.2, 6.6], "rev-vdW-DF2": [2.8, 5.0, 6.4], "optB88-vdW": [3.0, 5.2, 6.5], "spread": [0.2, 0.2, 0.2]}, "log10_rate_of_first_reaching_its_product_per_site_per_second": {"r²SCAN+rVV10": [3.9, 4.1, 4.0], "rev-vdW-DF2": [4.1, 4.1, 4.0], "optB88-vdW": [4.1, 4.1, 4.0], "spread": [0.2, 0.0, 0.0]}, "log10_rate_per_site_per_second": {"r²SCAN+rVV10": [1.3, 1.1, 1.0], "rev-vdW-DF2": [2.3, 1.9, 1.7], "optB88-vdW": [2.5, 2.0, 1.8], "spread": [1.2, 0.9, 0.8]}}]}}, "run_times": ["annealing of the layer with the learned potential PET-MAD and D3(BJ), 2 runs (187 to 214 atoms): 453 to 1,342 s each on 16 vCPUs (AMD EPYC).", "search for the precursor's poses on the layer with the learned potential PET-MAD and D3(BJ), 2 runs (193 to 220 atoms): 900 to 1,444 s each on 16 vCPUs (AMD EPYC, Intel Xeon).", "search for the precursor's reaction in the layer with the learned potential PET-MAD and D3(BJ), 2 runs (193 to 220 atoms): 2,878 to 4,955 s each on 16 vCPUs (AMD EPYC).", "r²SCAN+rVV10 relaxation of a molecule in the DFT code, with the learned potential PET-MAD choosing the steps (6 atoms): 104 s on 8 vCPUs (AMD EPYC).", "r²SCAN+rVV10 single point of a molecule in the DFT code, with a search for lower electronic states (6 atoms): 59 s on 8 vCPUs (AMD EPYC).", "r²SCAN+rVV10 relaxation, with the learned potential PET-MAD choosing the steps, 6 runs (193 to 220 atoms): 790 to 1,249 s each on 32 vCPUs (AMD EPYC, Intel Xeon).", "anneals by molecular dynamics, and relaxations with a learned potential, and not DFT, 4 runs (193 to 220 atoms): 143 to 218 s each on one shared H100.", "r²SCAN+rVV10 single point, with a search for lower electronic states, 6 runs (193 to 220 atoms): 359 to 1,264 s each on 32 vCPUs (AMD EPYC, Intel Xeon).", "r²SCAN+rVV10 relaxation, with the learned potential PET-MAD choosing the steps, 2 runs (187 to 214 atoms): 151 to 166 s each on 16 vCPUs (AMD EPYC).", "r²SCAN+rVV10 single point, with a search for lower electronic states, 2 runs (187 to 214 atoms): 879 to 2,204 s each on 16 vCPUs (AMD EPYC, Intel Xeon).", "r²SCAN+rVV10 search for a saddle in the DFT code, with the learned potential PET-MAD choosing the steps, 4 runs (193 to 220 atoms): 658 to 989 s each on 32 vCPUs (AMD EPYC).", "rev-vdW-DF2 single point, with a search for lower electronic states, 2 runs (187 to 214 atoms): 322 to 570 s each on 16 vCPUs (AMD EPYC).", "optB88-vdW single point, with a search for lower electronic states, 2 runs (187 to 214 atoms): 507 to 571 s each on 16 vCPUs (AMD EPYC, Intel Xeon).", "rev-vdW-DF2 single point of a molecule in the DFT code, with a search for lower electronic states (6 atoms): 35 s on 8 vCPUs (AMD EPYC).", "optB88-vdW single point of a molecule in the DFT code, with a search for lower electronic states (6 atoms): 36 s on 8 vCPUs (AMD EPYC).", "rev-vdW-DF2 single point, with a search for lower electronic states, 6 runs (193 to 220 atoms): 241 to 1,181 s each on 32 vCPUs (AMD EPYC, Intel Xeon).", "optB88-vdW single point, with a search for lower electronic states, 6 runs (193 to 220 atoms): 246 to 468 s each on 32 vCPUs (AMD EPYC)."]}